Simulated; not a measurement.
{"series": "A free film of Hf0.5Zr0.5O2 with faces that come from the fluorite cube's {111}, 5 layers of cations thick, at its crystal's own lattice, bare", "what_changes": "the phase and its face", "about": "These values are gathered from the members' own records, and the series may have further members that aren't given here. A pair of members is compared in the methods that have both. The methods disagree on it if two put it in opposite orders, each by more than any stated margin, and it's otherwise too close to tell if one is within that margin. Signs are counted likewise. A percentage is null where the mean size is within the margin. Agreement between methods doesn't show that they're right.", "quantities": [{"quantity": "the mean surface energy of its two faces, in J/m²", "methods_and_checks": ["Single points, in VASP unless another code is named, on r²SCAN+rVV10 structures that the learned potential PET-MAD searched, at 0 K with static nuclei. One-shot HSE06 is HSE06's energy and levels on r²SCAN+rVV10's orbitals, without self-consistency. r²SCAN+rVV10's bare surface energies, as means over Wulff shapes, against 17 measured on oxides, nearly all by calorimetry on powders: 28% off on average (our mark is 25%), and 7 are too large in size; the changes between them are 79% off (mark 50%), and 37 of 49 go the right way. This missed our marks. The measurements disagree too: monoclinic ZrO2 has 3.45 J/m² by its heat of solution (Radha et al., 2009), and 1.93 by that of adsorbing water (Drazin and Castro, 2015). r²SCAN+rVV10's shifts of the outer atoms, against 18 from diffraction on TiO2, Al2O3, MgO and ZnO: 64% off on average (our mark is 40%), and 12 are too large in size; 16 of 18 have the right sign. This missed our marks. A search with twice the effort, from another seed, found a lower form, by over 0.02 J/m², in 0 of 40 bare films that keep their phase. The largest gain was 0.00 J/m², or 0% of their mean surface energy. The records give the forms so found, but a film with no such start may have missed as much."], "members": [{"member": "antipolar orthorhombic (Pbca), (211)", "r²SCAN+rVV10": 1.558, "r²SCAN": 1.306, "PBEsol": 1.243, "LDA": 1.489, "one-shot HSE06": 1.192}, {"member": "monoclinic (P2₁/c), (-111)", "r²SCAN+rVV10": 1.429, "r²SCAN": 1.196, "PBEsol": 1.127, "LDA": 1.342, "one-shot HSE06": 1.082}, {"member": "monoclinic (P2₁/c), (111)", "r²SCAN+rVV10": 1.643, "r²SCAN": 1.41, "PBEsol": 1.34, "LDA": 1.579, "one-shot HSE06": 1.294}, {"member": "non-polar orthorhombic (Pbcn), (111)", "note": "A film that we count as having left this phase is 0.29 J/m² lower in r²SCAN+rVV10. Any faces with which it leaves its phase are passed over, so its faces needn't be those that it has at other thicknesses.", "r²SCAN+rVV10": 1.613, "r²SCAN": 1.402, "PBEsol": 1.301, "LDA": 1.503, "one-shot HSE06": 1.288}, {"member": "polar orthorhombic (Pca2₁), (111)", "note": "Its faces have over 11 μC/cm² of uncancelled charge."}, {"member": "tetragonal (P4₂/nmc), (101)", "note": "A film that we count as having left this phase is 0.03 J/m² lower in r²SCAN+rVV10.", "r²SCAN+rVV10": 1.507, "r²SCAN": 1.276, "PBEsol": 1.217, "LDA": 1.444, "one-shot HSE06": 1.18}], "agreement": {"margin": 0.02, "all methods": {"on_each_member's_sign": {"agree": 5, "disagree": 0}, "on_each_pair's_order": {"agree": 7, "disagree": 0, "too_close_to_tell": 3}}, "r²SCAN against r²SCAN+rVV10": {"on_each_member's_sign": {"agree": 5, "disagree": 0}, "on_each_pair's_order": {"agree": 9, "disagree": 0, "too_close_to_tell": 1}, "mean_difference": -0.232, "mean_absolute_difference_as_percent_of_the_mean_size": 15.0, "mean_absolute_difference_in_changes_between_members_as_percent_of_their_mean_size": 15.7}, "PBEsol against r²SCAN+rVV10": {"on_each_member's_sign": {"agree": 5, "disagree": 0}, "on_each_pair's_order": {"agree": 10, "disagree": 0}, "mean_difference": -0.304, "mean_absolute_difference_as_percent_of_the_mean_size": 19.6, "mean_absolute_difference_in_changes_between_members_as_percent_of_their_mean_size": 11.2}, "LDA against r²SCAN+rVV10": {"on_each_member's_sign": {"agree": 5, "disagree": 0}, "on_each_pair's_order": {"agree": 9, "disagree": 0, "too_close_to_tell": 1}, "mean_difference": -0.0786, "mean_absolute_difference_as_percent_of_the_mean_size": 5.1, "mean_absolute_difference_in_changes_between_members_as_percent_of_their_mean_size": 21.9}, "one-shot HSE06 against r²SCAN+rVV10": {"on_each_member's_sign": {"agree": 5, "disagree": 0}, "on_each_pair's_order": {"agree": 8, "disagree": 0, "too_close_to_tell": 2}, "mean_difference": -0.343, "mean_absolute_difference_as_percent_of_the_mean_size": 22.1, "mean_absolute_difference_in_changes_between_members_as_percent_of_their_mean_size": 19.5}}}, {"quantity": "the film's energy over the compound's usual crystal, in meV per cation", "methods_and_checks": ["Single points, in VASP unless another code is named, on r²SCAN+rVV10 structures that the learned potential PET-MAD searched, at 0 K with static nuclei. One-shot HSE06 is HSE06's energy and levels on r²SCAN+rVV10's orbitals, without self-consistency. r²SCAN+rVV10's bare surface energies, as means over Wulff shapes, against 17 measured on oxides, nearly all by calorimetry on powders: 28% off on average (our mark is 25%), and 7 are too large in size; the changes between them are 79% off (mark 50%), and 37 of 49 go the right way. This missed our marks. The measurements disagree too: monoclinic ZrO2 has 3.45 J/m² by its heat of solution (Radha et al., 2009), and 1.93 by that of adsorbing water (Drazin and Castro, 2015). r²SCAN+rVV10's shifts of the outer atoms, against 18 from diffraction on TiO2, Al2O3, MgO and ZnO: 64% off on average (our mark is 40%), and 12 are too large in size; 16 of 18 have the right sign. This missed our marks. A search with twice the effort, from another seed, found a lower form, by over 0.02 J/m², in 0 of 40 bare films that keep their phase. The largest gain was 0.00 J/m², or 0% of their mean surface energy. The records give the forms so found, but a film with no such start may have missed as much."], "members": [{"member": "antipolar orthorhombic (Pbca), (211)", "r²SCAN+rVV10": 460.3, "r²SCAN": 408.8, "PBEsol": 391.0, "LDA": 446.2, "one-shot HSE06": 390.5}, {"member": "monoclinic (P2₁/c), (-111)", "r²SCAN+rVV10": 392.1, "r²SCAN": 328.3, "PBEsol": 309.2, "LDA": 368.2, "one-shot HSE06": 297.0}, {"member": "monoclinic (P2₁/c), (111)", "r²SCAN+rVV10": 502.5, "r²SCAN": 431.2, "PBEsol": 409.6, "LDA": 482.6, "one-shot HSE06": 395.6}, {"member": "non-polar orthorhombic (Pbcn), (111)", "note": "A film that we count as having left this phase is 0.29 J/m² lower in r²SCAN+rVV10. Any faces with which it leaves its phase are passed over, so its faces needn't be those that it has at other thicknesses.", "r²SCAN+rVV10": 618.8, "r²SCAN": 530.5, "PBEsol": 538.7, "LDA": 648.1, "one-shot HSE06": 471.0}, {"member": "polar orthorhombic (Pca2₁), (111)", "note": "Its faces have over 11 μC/cm² of uncancelled charge.", "r²SCAN+rVV10": 509.6, "r²SCAN": 455.1, "PBEsol": 437.7, "LDA": 493.8, "one-shot HSE06": 433.1}, {"member": "tetragonal (P4₂/nmc), (101)", "note": "A film that we count as having left this phase is 0.03 J/m² lower in r²SCAN+rVV10.", "r²SCAN+rVV10": 519.0, "r²SCAN": 473.2, "PBEsol": 449.1, "LDA": 491.0, "one-shot HSE06": 457.9}], "agreement": {"margin": 3.0, "all methods": {"on_each_member's_sign": {"agree": 6, "disagree": 0}, "on_each_pair's_order": {"agree": 14, "disagree": 0, "too_close_to_tell": 1}}, "r²SCAN against r²SCAN+rVV10": {"on_each_member's_sign": {"agree": 6, "disagree": 0}, "on_each_pair's_order": {"agree": 15, "disagree": 0}, "mean_difference": -62.5, "mean_absolute_difference_as_percent_of_the_mean_size": 12.5, "mean_absolute_difference_in_changes_between_members_as_percent_of_their_mean_size": 21.4}, "PBEsol against r²SCAN+rVV10": {"on_each_member's_sign": {"agree": 6, "disagree": 0}, "on_each_pair's_order": {"agree": 15, "disagree": 0}, "mean_difference": -77.8, "mean_absolute_difference_as_percent_of_the_mean_size": 15.6, "mean_absolute_difference_in_changes_between_members_as_percent_of_their_mean_size": 12.5}, "LDA against r²SCAN+rVV10": {"on_each_member's_sign": {"agree": 6, "disagree": 0}, "on_each_pair's_order": {"agree": 14, "disagree": 0, "too_close_to_tell": 1}, "mean_difference": -12.1, "mean_absolute_difference_as_percent_of_the_mean_size": 4.4, "mean_absolute_difference_in_changes_between_members_as_percent_of_their_mean_size": 24.3}, "one-shot HSE06 against r²SCAN+rVV10": {"on_each_member's_sign": {"agree": 6, "disagree": 0}, "on_each_pair's_order": {"agree": 15, "disagree": 0}, "mean_difference": -92.9, "mean_absolute_difference_as_percent_of_the_mean_size": 18.6, "mean_absolute_difference_in_changes_between_members_as_percent_of_their_mean_size": 42.8}}}, {"quantity": "the film's gap, in eV", "methods_and_checks": ["Single points, in VASP unless another code is named, on r²SCAN+rVV10 structures that the learned potential PET-MAD searched, at 0 K with static nuclei. One-shot HSE06 is HSE06's energy and levels on r²SCAN+rVV10's orbitals, without self-consistency. The crystals' ionisation energies in HSE06, one-shot or self-consistent, against 9 from photoemission on oxides and GaN: 7% off on average (our mark is 10%), and 3 are too large in size; the changes between them are 71% off (mark 50%), and 24 of 27 go the right way. This missed our marks. A search with twice the effort, from another seed, found a lower form, by over 0.02 J/m², in 0 of 40 bare films that keep their phase. The largest gain was 0.00 J/m², or 0% of their mean surface energy. The records give the forms so found, but a film with no such start may have missed as much. One-shot gaps are wider than self-consistent ones by 10% in TiO2, 32% in CeO2, and within 5% of them in our other compounds that had both."], "members": [{"member": "antipolar orthorhombic (Pbca), (211)", "r²SCAN+rVV10": 4.08, "one-shot HSE06": 5.29}, {"member": "monoclinic (P2₁/c), (-111)", "r²SCAN+rVV10": 3.98, "one-shot HSE06": 5.18}, {"member": "monoclinic (P2₁/c), (111)", "r²SCAN+rVV10": 4.26, "one-shot HSE06": 5.46}, {"member": "non-polar orthorhombic (Pbcn), (111)", "note": "A film that we count as having left this phase is 0.29 J/m² lower in r²SCAN+rVV10. Any faces with which it leaves its phase are passed over, so its faces needn't be those that it has at other thicknesses.", "r²SCAN+rVV10": 4.25, "one-shot HSE06": 5.46}, {"member": "polar orthorhombic (Pca2₁), (111)", "note": "Its faces have over 11 μC/cm² of uncancelled charge.", "r²SCAN+rVV10": 2.81, "one-shot HSE06": 4.02}, {"member": "tetragonal (P4₂/nmc), (101)", "note": "A film that we count as having left this phase is 0.03 J/m² lower in r²SCAN+rVV10.", "r²SCAN+rVV10": 4.38, "one-shot HSE06": 5.63}], "agreement": {"margin": 0.05, "one-shot HSE06 against r²SCAN+rVV10": {"on_each_member's_sign": {"agree": 6, "disagree": 0}, "on_each_pair's_order": {"agree": 14, "disagree": 0, "too_close_to_tell": 1}, "mean_difference": 1.21, "mean_absolute_difference_as_percent_of_the_mean_size": 30.6, "mean_absolute_difference_in_changes_between_members_as_percent_of_their_mean_size": 3.2}}}, {"quantity": "the crystal's ionisation energy through the film's faces, as their mean, in eV", "methods_and_checks": ["Single points, in VASP unless another code is named, on r²SCAN+rVV10 structures that the learned potential PET-MAD searched, at 0 K with static nuclei. One-shot HSE06 is HSE06's energy and levels on r²SCAN+rVV10's orbitals, without self-consistency. The crystals' ionisation energies in HSE06, one-shot or self-consistent, against 9 from photoemission on oxides and GaN: 7% off on average (our mark is 10%), and 3 are too large in size; the changes between them are 71% off (mark 50%), and 24 of 27 go the right way. This missed our marks. A search with twice the effort, from another seed, found a lower form, by over 0.02 J/m², in 0 of 40 bare films that keep their phase. The largest gain was 0.00 J/m², or 0% of their mean surface energy. The records give the forms so found, but a film with no such start may have missed as much. One-shot gaps are wider than self-consistent ones by 10% in TiO2, 32% in CeO2, and within 5% of them in our other compounds that had both."], "members": [{"member": "antipolar orthorhombic (Pbca), (211)", "r²SCAN+rVV10": 7.49, "one-shot HSE06": 8.25}, {"member": "monoclinic (P2₁/c), (-111)", "r²SCAN+rVV10": 7.21, "one-shot HSE06": 7.94}, {"member": "monoclinic (P2₁/c), (111)", "r²SCAN+rVV10": 7.28, "one-shot HSE06": 8.01}, {"member": "non-polar orthorhombic (Pbcn), (111)", "note": "A film that we count as having left this phase is 0.29 J/m² lower in r²SCAN+rVV10. Any faces with which it leaves its phase are passed over, so its faces needn't be those that it has at other thicknesses.", "r²SCAN+rVV10": 7.73, "one-shot HSE06": 8.48}, {"member": "polar orthorhombic (Pca2₁), (111)", "note": "Its faces have over 11 μC/cm² of uncancelled charge."}, {"member": "tetragonal (P4₂/nmc), (101)", "note": "A film that we count as having left this phase is 0.03 J/m² lower in r²SCAN+rVV10.", "r²SCAN+rVV10": 7.64, "one-shot HSE06": 8.34}], "agreement": {"margin": 0.05, "one-shot HSE06 against r²SCAN+rVV10": {"on_each_member's_sign": {"agree": 5, "disagree": 0}, "on_each_pair's_order": {"agree": 10, "disagree": 0}, "mean_difference": 0.734, "mean_absolute_difference_as_percent_of_the_mean_size": 9.8, "mean_absolute_difference_in_changes_between_members_as_percent_of_their_mean_size": 10.0}}}, {"quantity": "the mean surface stress, in N/m", "methods_and_checks": ["Single points, in VASP unless another code is named, on r²SCAN+rVV10 structures that the learned potential PET-MAD searched, at 0 K with static nuclei. One-shot HSE06 is HSE06's energy and levels on r²SCAN+rVV10's orbitals, without self-consistency. It hasn't been checked against measurements. A search with twice the effort, from another seed, found a lower form, by over 0.02 J/m², in 0 of 40 bare films that keep their phase. The largest gain was 0.00 J/m², or 0% of their mean surface energy. The records give the forms so found, but a film with no such start may have missed as much."], "members": [{"member": "antipolar orthorhombic (Pbca), (211)", "r²SCAN+rVV10": 3.81}, {"member": "monoclinic (P2₁/c), (-111)", "r²SCAN+rVV10": 3.01}, {"member": "monoclinic (P2₁/c), (111)", "r²SCAN+rVV10": 3.25}, {"member": "non-polar orthorhombic (Pbcn), (111)", "note": "A film that we count as having left this phase is 0.29 J/m² lower in r²SCAN+rVV10. Any faces with which it leaves its phase are passed over, so its faces needn't be those that it has at other thicknesses.", "r²SCAN+rVV10": 1.72}, {"member": "polar orthorhombic (Pca2₁), (111)", "note": "Its faces have over 11 μC/cm² of uncancelled charge."}, {"member": "tetragonal (P4₂/nmc), (101)", "note": "A film that we count as having left this phase is 0.03 J/m² lower in r²SCAN+rVV10.", "r²SCAN+rVV10": 5.32}]}]}